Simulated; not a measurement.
{"formula": "SrZrF6", "space_group": "Cmme", "property": "refractive index and optical absorption", "method": {"name": "r²SCAN by independent particles, moved to HSE06's gap, without excitons, local fields, phonons or spin–orbit coupling", "program": "dft", "known_error": "In our tests on 54 crystals with direct gaps over 1.2 eV, it missed the refractive index measured below the gap by 3% on average, while Abbe numbers were about a quarter too high, and absorption near the edge was often only half the measured."}, "notes": ["The onsets rest on HSE06's gap, which is too narrow in such halides, and leave out excitons, which lower a real edge and so take back part of that error. In our tests on five, that gap lay from 1.5 eV under the measured edge of absorption to 0.3 above it.", "Coordinates of k are in the reciprocal axes of the conventional cell.", "The remaining notes are on the crystal's structure and ground state.", "The gap of a halide in r²SCAN is typically 25 to 35% too narrow, by our tests."], "structure": {"cell": {"a": 7.55, "b": 10.946, "c": 5.332}, "sites": [["Sr", "4g", 0, 0.25, 0.4531], ["Zr", "4a", 0.25, 0, 0], ["F", "8m", 0, 0.0764, 0.1543], ["F", "16o", 0.1888, 0.1281, 0.7385]], "relaxed_in": "r²SCAN", "starting_structure": "a calculated one from the Materials Project"}, "values": {"refractive_index_at_long_wavelengths": 1.53, "electronic_permittivity": 2.34, "refractive_index_at_589_nm": 1.54, "refractive_index_at_589_nm_by_polarisation": {"along a": 1.53, "along b": 1.55, "along c": 1.54}, "birefringence_at_long_wavelengths": 0.02, "birefringence_at_589_nm": 0.021, "abbe_number": 85, "onset_of_direct_absorption_at_1_per_μm_eV": 8.89, "onset_above_band_gap_eV": 0.17, "onset_of_direct_absorption_at_10_per_μm_eV": 9.07, "direct_absorption_at_589_nm_per_μm": 0, "efficiency_of_an_ideal_solar_cell_0.5_μm_thick_by_direct_absorption_percent": 0.0}, "ground_state": {"method": "r²SCAN", "program": "dft", "energy_above_hull_meV_per_atom": 0, "magnetic_order": "none"}, "notes_on_the_results": {"notes": ["Every transition is moved up by 1.54 eV, which makes the least direct gap 8.72 eV, as in HSE06. That is also its band gap.", "The transition across r²SCAN's least direct gap, at the zone-boundary point k = (0, 1, 0), is forbidden or nearly so: its Kane energy 2|p|²/m is under 0.01 eV. The first transition at that point whose mean Kane energy is 1 eV or more lies 0.65 eV higher.", "Some polarisation reaches 1 per μm at 8.84 eV, and at 9.03 eV all of them do, a spread of 0.19 eV. By axis, it is first reached at 9.03 eV along a, 8.84 eV along b and 8.84 eV along c.", "Up to 16 eV, the mean ε₂, smoothed, has peaks of 2.5 at 9.8 eV, 2.2 at 10.7 eV, 3.6 at 12.5 eV and 2.9 at 13.6 eV."]}, "run_times": {"this_property": ["HSE06 single point with band energies (16 atoms, 36 k-points, bands at 4 k-points): 17 s on 16 vCPUs (AMD EPYC).", "r²SCAN single point with independent-particle optics, 2 runs (16 atoms, 72 k-points): 18 s (1 k-point for the optics, 56 empty bands) and 4.9 min (75 empty bands) on 4 vCPUs (AMD EPYC).", "Together these used 25 vCPU-minutes."]}}